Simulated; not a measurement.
{"formula": "K3BAs2", "space_group": "C2/c", "property": "point defect", "of": {"defect": "C on As's site"}, "method": {"name": "HSE06 supercell at one k-point, with the atoms held where r²SCAN+rVV10 left them after a search in PBEsol, and corrected for its size", "program": "VASP 6.6.1, with our DFT code for the band gap and the permittivities, and pydefect 0.10.1 for the correction", "known_error": "Only two deep acceptors' levels were checked, which were 0.06 and 0.13 eV deeper than measured; it binds localised holes less deeply than our study in r²SCAN, by up to 2 eV in the widest gaps."}, "notes": ["Charges from +1 to −1 were calculated, in a supercell of 48 atoms whose images lie 10.5 Å apart. There, at one mean-value k-point, away from Γ, VASP relaxed nine defect structures with PBEsol, and then, with r²SCAN+rVV10, the best at each charge that the defect held. A relaxation stops, often at its first step in the second functional, once it is predicted to gain under 4 meV more in the first or 8 meV in the second, and that gain is counted. One that runs out of steps may have up to 50 meV left. The size correction (after Kumagai and Oba) uses a static permittivity of 6.6 to 11.4 by axis.", "Only the nearest neighbours are listed, so longer bonds may be left out.", "The remaining notes are on the crystal's structure and ground state.", "The gap in r²SCAN+rVV10 is typically 20 to 30% too narrow, by our tests."], "values": {"host_band_gap_eV": 2.1, "stable_charges": [0, -1], "further_charges_may_be_stable": true, "transition_levels": [{"charges": "0/-1", "above_valence_band_eV": 0.93, "below_conduction_band_eV": 1.17}]}, "structure": {"cell": {"a": 9.483, "b": 8.987, "c": 9.194, "beta": 111.88}, "sites": [["K", "4e", 0, 0.1475, 0.25], ["K", "8f", 0.2025, 0.4467, 0.982], ["B", "4e", 0, 0.7838, 0.25], ["As", "8f", 0.1324, 0.2214, 0.6424]], "relaxed_in": "r²SCAN+rVV10", "starting_structure": "a calculated one from the Materials Project"}, "ground_state": {"method": "r²SCAN+rVV10", "program": "our DFT code", "energy_above_hull_meV_per_atom": 0, "magnetic_order": "none"}, "notes_on_the_results": {"notes": ["VASP then ran HSE06 on three of the defect's structures and on the perfect cell, with the atoms held. Those are the states that were stable in r²SCAN or might become so, and the hybrid hasn't tested any other charge. The valence-band top is the perfect cell's highest level, moved by r²SCAN's step from its k-point to the true top, and the gap of 2.1 eV is HSE06's by our DFT code.", "As the Fermi level rises through the gap, the defect's charge goes from 0 to −1. (0/−1) lies 0.93 eV above the valence-band top and 1.17 eV below the conduction-band bottom. No positive state was found to be stable in the gap (but no starting structure put a second hole into the first one's distortion).", "Counting from the valence-band top, the study from r²SCAN+rVV10's energies, in the same gap, has (0/−1) at 1.35 eV. That study's energy at a charge of 0 isn't plain r²SCAN's, whose self-interaction tends to spread a carrier. The trapped hole's energy is taken from its orbital, as calculated in the same structure without that carrier.", "At a charge of −1, it has 1 B at 1.39 Å, where As had 1 B at 1.87 Å. At a charge of 0, with one unpaired electron and 82% of the atoms' spin on one C and one As, it has 1 B at 1.41 Å, where As had 1 B at 1.87 Å.", "With self-interaction taken out, the study in r²SCAN traps a hole 1.35 eV from the valence-band top, at a charge of 0. Methods can differ by half an eV or more on such a carrier, even on one structure."]}, "run_times": {"this_property": ["Our DFT code, r²SCAN single point, 2 runs (12 atoms): 8 s (32 k-points) and 21 s (128 k-points) on 4 vCPUs (AMD EPYC).", "Our DFT code, r²SCAN single point with band energies (12 atoms, 32 k-points, bands at 72 k-points): 10 s on 16 vCPUs (AMD EPYC).", "Our DFT code, r²SCAN single point with band energies, 2 runs (12 atoms, 32 k-points): 11 s (bands at 15 k-points) and 15 s (bands at 21 k-points) on 4 vCPUs (AMD EPYC).", "Our DFT code, HSE06 single point with band energies (12 atoms, 45 k-points, bands at 4 k-points): 2.8 min on 16 vCPUs (AMD EPYC).", "Our DFT code, r²SCAN single point with band energies (12 atoms, 75 k-points, bands at 4 k-points): 11 s on 4 vCPUs (AMD EPYC).", "Our DFT code, r²SCAN DFPT Γ-point phonons, permittivity and Born charges with their ground state (12 atoms, 45 k-points, further k-points of its own for the field's response): 36 s on 16 vCPUs (AMD EPYC).", "pydefect, finite-size charge corrections, 15 runs: 2 to 3 s each on 4 vCPUs, summing to 34 s.", "Its runs, timed or not, include those on the perfect crystal, and the semilocal search for the defect's structures."]}}